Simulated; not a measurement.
{"formula": "MnAuTe2", "space_group": "R-3m", "property": "band gap", "method": {"name": "HSE06, without phonons or spin–orbit coupling", "program": "dft", "known_error": "In our tests HSE06 left no gap in two magnets that are measured to have one of about 1 eV or more."}, "notes": ["The calculation keeps the crystal's symmetry, so it could miss a gap that needs orbitals or charges to order, or atoms to pair.", "The remaining notes are on the crystal's structure and ground state.", "r²SCAN+rVV10 can give a metal moments that are too large, or that the real one lacks, and can choose the wrong order."], "structure": {"cell": {"a": 4.003, "c": 24.509}, "sites": [["Mn", "3a", 0, 0, 0], ["Au", "3b", 0, 0, 0.5], ["Te", "6c", 0, 0, 0.3953]], "relaxed_in": "r²SCAN+rVV10", "starting_structure": "a calculated one from the Alexandria database"}, "values": {"band_gap_eV": 0.0}, "ground_state": {"method": "r²SCAN+rVV10", "program": "dft", "energy_above_hull_meV_per_atom": 116, "band_gap_eV": 0.0, "band_gap_with_spin_orbit_eV": 0.0, "magnetic_order": "antiferromagnetic"}, "run_times": {"this_property": ["HSE06 single point with band energies (8 atoms, 100 k-points, bands at 5 k-points, spin-polarised): 1.8 min on 16 vCPUs (Intel Xeon).", "HSE06 single point with band energies (8 atoms, 100 k-points, bands at 5 k-points, spin-polarised): 71 s on 32 vCPUs (Intel Xeon).", "PBEsol+U single point, 2 runs (8 atoms, 16 k-points, spin-polarised): 5 to 6 s each on 4 vCPUs (Intel Xeon).", "PBEsol+U search for the lowest filling of the orbitals (8 atoms, 16 k-points, spin-polarised, light settings): 6 s on 4 vCPUs (Intel Xeon).", "Together these used 68 vCPU-minutes."]}}